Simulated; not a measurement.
{"formula": "La2ZnAl2", "space_group": "C2/m", "property": "magnetic moments under pressure", "method": {"name": "r²SCAN, from cells of slightly less and more volume with the shape and atoms relaxed, at 0 K", "program": "dft", "known_error": "In our tests of r²SCAN on three strongly magnetic metals, the net moment's fall with pressure was within 12% of the measured one in two of them, but three times too small in YFe₂, and in 29 crystals whose d ln m/d ln V was 1 or more, another meta-GGA found no magnetic order in half, and typically differed by a factor of two in the rest."}, "caution": "The crystal's structure or ground state is in some doubt; see the notes after the results.", "structure": {"cell": {"a": 11.018, "b": 4.722, "c": 11.238, "beta": 118.91}, "sites": [["La", "4i", 0.0175, 0, 0.3331], ["La", "4i", 0.1831, 0, 0.093], ["Zn", "4i", 0.2713, 0, 0.6467], ["Al", "4i", 0.3587, 0, 0.4418], ["Al", "4i", 0.4971, 0, 0.121]], "relaxed_in": "r²SCAN", "starting_structure": "a calculated one from the Alexandria database"}, "values": {"log_moment_slope_with_log_volume": 2.16, "hydrostatic_bulk_modulus_GPa": 52.6}, "ground_state": {"method": "r²SCAN", "program": "dft", "energy_above_hull_meV_per_atom": 27, "magnetic_order": "ferromagnetic", "kind_of_order_is_decided_in_this_method": false}, "notes_on_the_results": {"notes": ["With 2% less and more volume (steps of 0.02 in ln V), and the shape and atoms relaxed, in the same magnetic order, the pressure changes by +1.09 and −1.02 GPa, which is a bulk modulus of 52.6 GPa. Each 1% of volume changes a by 0.40%, b by 0.25% and c by 0.31%, and the angles too.", "The integral of the spin density's size, which is 0.08 μB per atom, changes by −4.71% when squeezed and by +3.95% when stretched, so d ln m/d ln V is 2.16. The net moment changes by −0.013 and +0.013 μB per formula unit.", "The remaining notes are on the crystal's structure and ground state.", "The magnetic order is undecided, since the lowest states are too close to rank with confidence. DFT often gives a metal weak moments that the real one lacks, so this one's may not be real."]}, "run_times": {"this_property": ["r²SCAN relaxation in a fixed cell, 7 runs (10 atoms, 450 k-points, spin-polarised): from 66 s (1 step) to 4.1 min (5 steps) on 16 vCPUs (Intel Xeon), summing to 19 min."]}}